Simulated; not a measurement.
{"formula": "ThNi", "space_group": "Pnma", "property": "Bader charges", "method": {"name": "r²SCAN, with Bader's analysis of the density", "program": "our DFT code", "known_error": "In our tests on over 100 crystals, our DFT code's and VASP's mean charges of an element differed by 0.01 e in the median, and by about 0.3 e at most, in perchlorates, where our DFT code's match a calculation with all the electrons."}, "notes": ["A Bader charge is not an oxidation state: in a salt it's usually smaller, and in an alloy it also counts how the atoms share the space.", "Our own script averages the atoms' charges, and gives any maximum of the density on a bond between two like atoms of a non-metal or metalloid to those atoms.", "Electrons between the atoms, as in an electride, count as an atom's unless the density has a maximum there.", "The values leave out spin–orbit coupling."], "caution": "The crystal's structure or ground state is in some doubt; see the notes after the results.", "structure": {"cell": {"a": 14.01, "b": 4.272, "c": 5.728}, "sites": [["Th", "4c", 0.0338, 0.25, 0.2474], ["Th", "4c", 0.2838, 0.25, 0.0503], ["Ni", "4c", 0.1044, 0.25, 0.7666], ["Ni", "4c", 0.3554, 0.25, 0.5412]], "relaxed_in": "r²SCAN", "starting_structure": "a measured one from the Crystallography Open Database"}, "values": {"mean_charges_e": {"Th": 1.23, "Ni": -1.23}, "mean_basin_volumes_Å3": {"Th": 24.3, "Ni": 18.6}}, "ground_state": {"method": "r²SCAN", "program": "our DFT code", "energy_above_hull_meV_per_atom": 0, "magnetic_order": "ferromagnetic", "kind_of_order_is_decided_in_this_method": false}, "notes_on_the_results": {"notes": ["The remaining notes are on the crystal's structure and ground state.", "The magnetic order is undecided, since the lowest states are too close to rank with confidence. DFT often gives a metal weak moments that the real one lacks, so this one's may not be real."]}, "run_times": {"this_property": ["Our DFT code, r²SCAN single point with Bader charges (16 atoms, 288 k-points, spin-polarised): 1.9 min on 16 vCPUs (AMD EPYC)."]}}